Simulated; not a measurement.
{"formula": "Cu2HgSnTe2S2", "space_group": "I-42m", "property": "random alloy", "of": {"alloy": "Cu2HgSn(Te1-xSx)4", "x": 0.5}, "method": {"name": "r²SCAN+rVV10 on a special quasirandom cell of 80 atoms, at 0 K and without the entropy of mixing; the gap is HSE06's without spin–orbit coupling, self-consistent on one k-point, plus what a dense mesh adds in the end members, and with degenerate band edges averaged", "program": "The DFT code, and icet 4.0 for the arrangement", "known_error": "In our tests on 80 compounds of Cu or Ag, HSE06 missed the measured gap by 0.35 eV on average, and was usually too narrow."}, "notes": ["The distances are means over each shared site's 4 nearest atoms.", "Coordinates of k are in the reciprocal axes of the conventional cell."], "structure": {"cell": {"a": 5.874, "c": 11.63}, "sites": [["Cu", "4d", 0, 0.5, 0.25], ["Hg", "2a", 0, 0, 0], ["Sn", "2b", 0, 0, 0.5], [{"Te": 0.5, "S": 0.5}, "8i", 0.2441, 0.2441, 0.3578]], "relaxed_in": "r²SCAN+rVV10", "starting_structure": "one between the relaxed Cu2HgSnTe4 and Cu2HgSnS4, both begun in the structure of Cu2HgSnTe4, which is a calculated one from the Materials Project"}, "values": {"band_gap_eV": 0.46, "band_gap_with_spin_orbit_eV": null, "gap_type": "direct", "valence_top_at": "Γ", "conduction_bottom_at": "Γ", "gaps_to_the_conduction_edge_at_other_points_eV": {"zone-boundary point k = (0.5, 0.5, 0)": 0.8}, "bowing_at_this_x_eV": null, "end_members_gaps_in_this_structure_eV": {"Cu2HgSnS4": 0.71}, "mixing_energy_meV_per_atom": 31.5, "interaction_parameter_eV_per_shared_site": 0.252, "formation_energy_eV_per_atom": -0.244, "density_g_per_cm3": 6.34, "volume_Å3_per_atom": 25.08, "volume_above_vegards_law_percent": -0.2, "mean_nearest_neighbour_distances_Å": {"Cu–Te": 2.58, "Cu–S": 2.3, "Hg–Te": 2.8, "Hg–S": 2.61, "Sn–Te": 2.76, "Sn–S": 2.48}}, "ground_state": {"method": "r²SCAN+rVV10", "program": "dft", "energy_above_hull_meV_per_atom": 64}, "notes_on_the_results": {"notes": ["The gap with spin–orbit coupling has no value, since the coupling was calculated in r²SCAN+rVV10, whose gap is too small here, beside the coupling's strength in these elements, for its change to be carried over safely to HSE06.", "The bowing has no value, since Cu2HgSnTe4 has no gap without exact exchange, and in HSE06 its bands may come closer than the 0.39 eV at the points that were read, or be inverted.", "Among measured and predicted phases the hull is of Cu3SnS4 (I-42m), HgTe (F-43m), Cu5Sn2Te7 (C2) and SnTe (Fm-3m), and lies 33 meV per atom below the end members in this structure, from which the mixing energy is taken.", "The structure is the supercell's average, in Cu2HgSnTe4's symmetry, and the atoms lie up to 0.46 Å from its sites. A learned potential took the relaxation's first steps, and DFT finished it.", "The formation energy is relative to fcc Cu, solid Hg, grey Sn, orthorhombic S₈ and trigonal Te."]}, "run_times": {"this_property": ["r²SCAN+rVV10 single point, 5 runs (8 atoms): from 11 s (147 k-points, light settings) to 56 s (392 k-points) on 4 vCPUs, summing to 2.3 min.", "r²SCAN+rVV10 relaxation (8 atoms, 147 k-points, 5 steps): 12 s on 16 vCPUs (AMD EPYC).", "r²SCAN+rVV10 single point with band energies, 2 runs (8 atoms, 200 k-points): 13 s (bands at 100 k-points) and 22 s (bands at 301 k-points) on 16 vCPUs (AMD EPYC).", "r²SCAN+rVV10 single point with band energies, 4 runs: from 5 s (8 atoms, 10 k-points, bands at 3 k-points) to 3.8 min (80 atoms, 1 k-point, bands at 6 k-points) on 4 vCPUs (Intel Xeon), summing to 4.5 min.", "r²SCAN+rVV10 single point with density of states (8 atoms, 75 k-points, 600-point k-mesh for the density of states): 47 s on 4 vCPUs (Intel Xeon).", "r²SCAN+rVV10+SOC single point with density of states (8 atoms, 75 k-points, 600-point k-mesh for the density of states): 70 s on 16 vCPUs (AMD EPYC).", "r²SCAN+rVV10+SOC single point with band energies (8 atoms, 75 k-points, bands at 8 k-points): 16 s on 16 vCPUs (AMD EPYC).", "r²SCAN+rVV10+SOC single point with band energies, 2 runs (8 atoms, 10 k-points, bands at 3 k-points): 12 to 28 s each on 4 vCPUs (Intel Xeon).", "The learned potential PET-MAD, first guess at the structure, which DFT may not use (8 atoms): 12 s on 4 vCPUs (AMD EPYC).", "r²SCAN+rVV10 single point, 7 runs (8 atoms): from 10 s (200 k-points, light settings) to 21 s (80 k-points) on 4 vCPUs (AMD EPYC), summing to 1.7 min.", "r²SCAN+rVV10 relaxation, 2 runs (5 steps): 7 s (8 atoms, 245 k-points) and 2.3 min (80 atoms, 2×2×2 k-mesh) on 16 vCPUs (AMD EPYC).", "r²SCAN+rVV10 single point with band energies, 2 runs (8 atoms, 245 k-points): 13 s (bands at 115 k-points) and 22 s (bands at 401 k-points) on 16 vCPUs (AMD EPYC).", "r²SCAN+rVV10 single point with band energies, 2 runs (8 atoms, 245 k-points): 10 s (bands at 11 k-points) and 12 s (bands at 14 k-points) on 4 vCPUs (AMD EPYC).", "The learned potential PET-MAD, relaxations of the shaken end members, with the choice of their supercell (80 atoms): 53 s on 4 vCPUs (AMD EPYC).", "HSE06 single point with band energies, 4 runs (8 atoms, bands at 3 k-points): from 21 s (10 k-points) to 3.5 min (75 k-points) on 16 vCPUs (Intel Xeon), summing to 6.8 min.", "icet and the learned potential PET-MAD, search for a special quasirandom structure, and its relaxation to start DFT from (80 atoms): 66 s on 4 vCPUs (AMD EPYC).", "HSE06 single point with unfolded bands (80 atoms, 1 k-point, bands at 2 k-points): 24 min on 32 vCPUs (AMD EPYC).", "HSE06 single point with unfolded bands (80 atoms, 1 k-point, bands at 1 k-point): 16 min on 60 vCPUs (Intel Xeon).", "r²SCAN+rVV10+SOC single point with band energies (80 atoms, 1 k-point, bands at 1 k-point): 77 s on 16 vCPUs (AMD EPYC).", "Together these used 33 vCPU-hours.", "Of these, the runs added for a random alloy's supercell (methods run: r²SCAN+rVV10, a learned potential, HSE06, r²SCAN+rVV10+SOC) used 32 vCPU-hours.", "A calculation may also rest on runs that weren't added for it.", "Its runs, timed or not, include those on its pure end members."]}}